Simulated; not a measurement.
{"formula": "Ba3U2NpS9", "space_group": "P-3m1", "property": "a calculation that gave no result", "of": {"calculation": "relaxation and ground state"}, "method": {"name": "r²SCAN+rVV10", "program": "dft"}, "structure": {"left_out_as_possibly_compressed": true, "relaxed_in": null, "starting_structure": "a calculated one from the Alexandria database"}, "notes_on_the_results": {"notes": ["The electrons settled in another state when the bands were calculated."]}, "run_times": {"relaxation_and_ground_state": ["The learned potential PET-OMat, first guess at the structure, which DFT may not use (15 atoms): 15 s on 4 vCPUs (AMD EPYC).", "r²SCAN+rVV10 single point, 2 runs (15 atoms): 2.0 min (100 k-points, light settings) and 6.3 min (3×3×3 k-mesh, spin-polarised) on 4 vCPUs (Intel Xeon).", "r²SCAN+rVV10 single point, 12 runs (spin-polarised): from 35 s (15 atoms, 100 k-points, light settings) to 6.5 min (30 atoms, 72 k-points, light settings) on 16 vCPUs, summing to 27 min.", "r²SCAN+rVV10 relaxation, 3 runs (15 atoms, spin-polarised): from 3.9 min (100 k-points, 9 steps) to 5.1 min (5×5×5 k-mesh, 8 steps) on 16 vCPUs (Intel Xeon), summing to 14 min.", "r²SCAN+rVV10 single point with band energies, 5 runs (15 atoms, 288 k-points, bands at 38 k-points, spin-polarised): 55 s to 3.0 min each on 16 vCPUs, summing to 9.1 min.", "Together these used 14 vCPU-hours."]}}